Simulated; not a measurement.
{"material": "amorphous Nb₆₈Ti₃₂ oxide", "nominal_atomic_percent": {"Nb": 20.36, "O": 70.06, "Ti": 9.58}, "how_its_cells_were_made": "The learned potential PET-MAD-S 1.6 cooled 6 melts of about 98 atoms (starting temperature 3400 to 3800 K) at 74 to 84 K/ps, with its pressure corrected to DFT's, to 45% of their starting temperature, and then to 300 K in a few ps. VASP, in r²SCAN+rVV10 without spin, then relaxed each glass's atoms and volume at 0 K. Springs kept the hot anions from pairing. So fast a quench leaves more disorder than a real glass has, and the composition may really crystallise or unmix.", "cell": "Number 1 of 6. One cell's values scatter about the glass's.", "atoms_in_the_cell": {"Nb": 20, "O": 70, "Ti": 10}, "structure": {"method": "A learned potential's quench, last relaxed in r²SCAN+rVV10 by our DFT code.", "cubic_cell_side_angstrom": 11.049, "positions_angstrom": {"Nb": [[0.4, 8.59, 7.18], [8.17, 10.34, 7.44], [0.48, 4.29, 3.55], [7.8, 10.48, 3.86], [4.79, 6.31, 5.87], [7.44, 6.24, 3.51], [10.8, 2.8, 0.24], [1.57, 0.77, 6.02], [8.18, 3.89, 8.56], [9.28, 7.92, 0.41], [3.75, 9.3, 10.74], [2.42, 4.3, 6.7], [10.34, 7.64, 4.06], [5.26, 1.88, 0.64], [2.1, 1.3, 2.5], [6.6, 7.36, 8.99], [1.33, 0.02, 9.57], [4.4, 7.99, 2.64], [6.66, 9.87, 0.24], [8.48, 2.85, 2.56]], "O": [[7.41, 7.92, 10.83], [1.79, 4.64, 2.22], [3.07, 8.08, 9.55], [5.02, 6.4, 9.65], [9.95, 6.58, 10.44], [6.72, 3.49, 9.81], [7.39, 2.9, 4.86], [10.93, 8.88, 0.57], [1.5, 0.99, 8.01], [6.56, 3.92, 7.34], [4.11, 6.12, 2.02], [0.88, 10.95, 2.4], [3.18, 6.26, 7.03], [5.09, 1.63, 4.69], [6.29, 7.61, 3.01], [2.52, 5.66, 10.58], [5.04, 2.08, 7.25], [1.3, 2.49, 3.62], [9.68, 5.05, 8.14], [10.91, 1.21, 5.65], [7.02, 0.76, 10.7], [5.76, 7.23, 7.15], [2.61, 0.46, 4.39], [1.36, 4.76, 5.15], [2.19, 10.46, 0.25], [6.25, 10.13, 4.8], [1.5, 9.86, 6.39], [5.21, 8.58, 0.94], [10.92, 0.93, 10.44], [0.77, 7.1, 8.36], [8.64, 1.14, 3.51], [4.95, 10.93, 0.49], [7.55, 5.83, 8.97], [0.3, 4.27, 10.42], [3.35, 10.65, 9.21], [8.94, 7.38, 2.13], [6.7, 2.33, 1.8], [3.75, 4.32, 8.46], [7.76, 8.63, 8.18], [9.81, 9.29, 6.9], [8.32, 0.27, 5.79], [9.19, 9.29, 4.04], [6.4, 10.91, 7.83], [10.23, 3.68, 1.86], [9.2, 2.79, 9.82], [3.96, 10.88, 6.51], [7.82, 4.65, 2.53], [9.02, 0.33, 8.64], [1.45, 2.23, 0.91], [0.73, 8.41, 3.15], [5.57, 9.25, 9.7], [7.14, 10.15, 2.11], [2.44, 2.49, 6.27], [0.51, 9.62, 8.96], [8.69, 9.98, 10.96], [3.93, 1.51, 2.04], [4.12, 9.69, 3.33], [4.76, 1.74, 9.68], [4.36, 3.57, 0.54], [4.31, 4.35, 5.73], [2.83, 8.35, 1.32], [8.63, 6.8, 4.77], [0.22, 7.42, 5.65], [6.24, 5.53, 4.77], [4.1, 7.34, 4.54], [10.68, 5.94, 3.34], [8.85, 2.73, 7.11], [1.2, 4.53, 8.0], [9.8, 3.34, 4.21], [9.14, 1.74, 1.04]], "Ti": [[3.35, 6.25, 9.08], [5.76, 3.04, 5.69], [4.72, 0.41, 8.12], [9.07, 2.07, 5.48], [1.22, 9.31, 1.63], [4.49, 10.98, 4.77], [3.19, 4.93, 1.07], [8.83, 0.76, 10.47], [11.03, 5.61, 9.1], [5.24, 3.31, 8.71]]}}, "density": {"method": "The volume that VASP's r²SCAN+rVV10 gave after the learned potential's quench.", "known_error": "It was 4% from the measured density (root mean square) in 45 oxide glasses and dense films.", "g_per_cm3": 4.26}, "thermal_conductivity": {"method": "Calculated by the harmonic theory of Allen and Feldman, in r²SCAN+rVV10 without spin, by our plane-wave PAW DFT code. That relaxed the cell's atoms again at its volume, to 0.003 eV/Å, and found its force constants by perturbation theory, at 500 eV and Γ. They were interpolated to 4×4×4 wavevectors, with the long-ranged forces of the Born charges. A mode's diffusivity sums its couplings to the others by the heat flux, and we gave that sum's delta function a Gaussian's standard deviation of 1.1 meV, which is four spacings of the lower half of the modes. The modes have Bose–Einstein statistics, and the structure is frozen at every temperature. Anharmonicity, the long free paths of sound waves, any electrons' heat and a film's interfaces are left out.", "known_error": "It usually reads low, and it failed its check on films. For about 55 bulk oxide glasses at room temperature, it gave a median 0.8 of the measured value, and 0.65 to 1.1 for eight in ten. About a quarter of those were measured as diffusivities, which we multiplied by our own heat capacities. For 19 oxide and nitride films the median was 0.8 too, but that range was 0.5 to 1.6, and it predicted the changes between one laboratory's films no better than assuming none. In–Zn and In–Ga–Zn oxides read 0.45 to 0.75, and no oxide of Hf or Zr could be checked. Other temperatures are nearly unchecked, and the cold values can be much lower still, as Si₃N₄'s was at 100 K.", "at_300_k_w_per_m_k": 0.963, "along_x_y_and_z_at_300_k_w_per_m_k": [0.983, 0.988, 0.917], "by_temperature_w_per_m_k": {"100 K": 0.493, "150 K": 0.679, "200 K": 0.808, "250 K": 0.898, "300 K": 0.963, "400 K": 1.05, "500 K": 1.09, "600 K": 1.12}}, "dielectric_response": {"method": "Perturbation theory in r²SCAN+rVV10 by our DFT code, on a shifted 2×2×2 mesh, with the ions' part from the harmonic modes at Γ. One soft mode can dominate that part in a cell.", "known_error": "These weren't themselves checked against measurements. In 356 oxide cells both constants were a median 2% above those of a method in VASP, whose static constant erred by about 25% against measured oxides. That one was 1.6 to 1.8 times too high for five of nine films with much La or Zr, and only 0.4 to 0.6 of the four highest measured constants, those of Nb₂O₅, SrTa₂O₆, LaLuO₃ and a bismuth borate.", "electronic_dielectric_constant": 5.02, "static_dielectric_constant": 28.4, "mean_born_charges_e": {"Nb": 6.66, "O": -2.69, "Ti": 5.47}}, "run_times": ["r²SCAN+rVV10 relaxation, perturbation theory with a field and Allen–Feldman sums in our DFT code (100 atoms): 510 s on 16 vCPUs (AMD EPYC)."]}